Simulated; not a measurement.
{"formula": "PrCoIn5", "space_group": "P4/mmm", "property": "magnetic moments under pressure", "method": {"name": "r²SCAN, from cells of slightly less and more volume with the shape and atoms relaxed, at 0 K", "program": "our DFT code", "known_error": "In our tests of r²SCAN on three strongly magnetic metals, the net moment's fall with pressure was within 12% of the measured one in two of them, but three times too small in YFe₂, and in 29 crystals whose d ln m/d ln V was 1 or more, another meta-GGA found no magnetic order in half, and typically differed by a factor of two in the rest; none of those tests used our PAW files with 4f in the core."}, "notes": ["The remaining notes are on the crystal's structure and ground state.", "Pr is calculated as trivalent, with its 4f electrons held in the core, so their moment and levels are left out. Its PAW file is pslibrary's, regenerated with an added f projector that was set by agreement with VASP.", "r²SCAN puts the magnetic metals Cr, Fe and Co too low in energy beside many of their compounds, so one that has been made can seem unstable, most of all where that element is among its competing phases."], "caution": "The crystal's structure or ground state is in some doubt; see the notes after the results.", "values": {"log_moment_slope_with_log_volume": null, "hydrostatic_bulk_modulus_GPa": 67.2}, "structure": {"cell": {"a": 4.597, "c": 7.59}, "sites": [["Pr", "1a", 0, 0, 0], ["Co", "1b", 0, 0, 0.5], ["In", "1c", 0.5, 0.5, 0], ["In", "4i", 0, 0.5, 0.3122]], "relaxed_in": "r²SCAN", "starting_structure": "a calculated one from the Materials Project"}, "ground_state": {"method": "r²SCAN", "program": "our DFT code", "energy_above_hull_meV_per_atom": 7, "magnetic_order_without_4f_moments": "antiferromagnetic", "kind_of_order_is_decided_in_this_method": false}, "notes_on_the_results": {"notes": ["With 2% less and more volume (steps of 0.02 in ln V), and the shape and atoms relaxed, in the same magnetic order, the pressure changes by +1.42 and −1.27 GPa, which is a bulk modulus of 67.2 GPa. Each 1% of volume changes a by 0.36% and c by 0.29%.", "The moments are lost when squeezed, so no slope is given. From the squeezed cell to the stretched one, the integral of the spin density's size is 0.000, 0.094 and 0.138 μB per atom.", "The remaining notes are on the crystal's structure and ground state.", "The magnetic order is undecided, since the lowest states are too close to rank with confidence. Only some starts reach its moments, and DFT often gives such a metal moments that the real one lacks, so this one's may not be real."]}, "run_times": {"this_property": ["Our DFT code, r²SCAN relaxation in a fixed cell, 6 runs (14 atoms, 288 k-points, spin-polarised): from 21 s (1 step) to 53 s (2 steps) on 16 vCPUs (AMD EPYC), summing to 3.4 min."]}}